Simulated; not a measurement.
{"formula": "CaNi2Ga2B", "space_group": "P4/mmm", "property": "orbital make-up of the electronic states", "method": {"name": "r²SCAN, with Löwdin's projections of the states", "program": "our DFT code", "known_error": "In our tests on 61 crystals, our DFT code and VASP agreed within 0.05 eV on a centre and 1 point on a share nine times in ten, but another choice of orbitals often changes a share by 10 to 60% of itself, and typically moves a centre by 0.1 eV, or by 0.3 for an early metal's d and 0.7 for a metal's p."}, "notes": ["Our DFT code projects the states on free atoms' orbitals, made orthogonal by Löwdin's method, and our own script averages over energy, so counts and shares are approximate.", "A shell's centre is the mean energy of the middle 80% of its filled states, over all its element's atoms, and its marks are the means around their 10% and 90% points. Its count includes its share of the bonds, so a formally empty shell has one too.", "Energies are from the Fermi level, and states are counted down to −12 eV, or −17 for Ga 4s, Ga 4p and B 2p. A shell may have gaps between its marks, so its centre is a mean and needn't be a level. Weight in a distant band can pull a mark far out, and the centre too.", "Densities of states are of both spins, and are converged to about 5%, except beside narrow peaks and in dips. Those at the Fermi level are averaged over about 0.1 eV, so beside a steep edge they take in its tail.", "The rest of the states lies in shells that aren't named, such as most elements' outer s, or in no orbital, as between the atoms. Most metals' empty p shells aren't projected on, so their neighbours' counts and shares take in part of that weight.", "The empty d shell of Ca is projected on for the shares, and not for the counts.", "The d shell of Ca is wide enough to take in part of the neighbours' states, so its weight at the Fermi level can be too high."], "values": {"filled_shells": {"Ni 3d": {"electrons_per_atom": 8.8, "centre_eV": -2.54, "lower_mark_eV": -4.3, "upper_mark_eV": -1.1}, "Ga 4s": {"electrons_per_atom": 1.3, "centre_eV": -6.89, "lower_mark_eV": -9.5, "upper_mark_eV": -3.3}, "Ga 4p": {"electrons_per_atom": 2.5, "centre_eV": -3.18, "lower_mark_eV": -7.7, "upper_mark_eV": -0.7}, "B 2p": {"electrons_per_atom": 2.6, "centre_eV": -3.87, "lower_mark_eV": -6.8, "upper_mark_eV": -1.3}}, "states_at_the_fermi_level_per_eV_per_atom": 0.34, "mean_states_per_eV_per_atom_in_ranges_from_the_fermi_level": {"−1.5 to 0 eV": 0.52, "−0.3 to 0 eV": 0.36, "0 to 0.3 eV": 0.38, "0 to 1.5 eV": 0.3}, "shares_at_the_fermi_level_percent": {"Ni 3d": 38, "Ga 4p": 28, "Ca 3d": 14, "B 2p": 9, "Ga 4s": 3, "the rest": 7}, "states_at_the_fermi_level_per_eV_per_atom_of_its_element": {"Ca 3d": 0.29, "Ni 3d": 0.39, "Ga 4s": 0.036, "Ga 4p": 0.29, "B 2p": 0.19}}, "structure": {"cell": {"a": 3.965, "c": 5.498}, "sites": [["Ca", "1a", 0, 0, 0], ["Ni", "2e", 0, 0.5, 0.5], ["Ga", "2h", 0.5, 0.5, 0.2388], ["B", "1b", 0, 0, 0.5]], "relaxed_in": "r²SCAN", "starting_structure": "a calculated one from the Alexandria database"}, "ground_state": {"method": "r²SCAN", "program": "our DFT code", "energy_above_hull_meV_per_atom": 88, "magnetic_order": "none"}, "notes_on_the_results": {"notes": ["Within 1.5 eV of the Fermi level the density of states, per eV and atom and averaged over about 0.1 eV, is highest (0.81) at −0.80 eV. It stays above half of that from −1.53 to −0.33 eV, which reaches beyond those 1.5 eV. Within 1.5 eV of the Fermi level it is lowest (0.21) at +1.00 eV."]}, "run_times": {"this_property": ["Our DFT code, r²SCAN single point with density of states, 2 runs (6 atoms, 567 k-points, 3,468-point k-mesh for the density of states): 41 to 42 s each on 4 vCPUs (Intel Xeon).", "Of these, the runs added for the analysis of the shells (methods run: r²SCAN) used 2.7 vCPU-minutes.", "Of these, the runs added for the analysis of the Fermi level (methods run: r²SCAN) used 2.8 vCPU-minutes.", "A calculation may also rest on runs that weren't added for it."]}}